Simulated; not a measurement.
{"formula": "La2Pd3Al4Sn", "space_group": "P-4m2", "property": "orbital make-up of the electronic states", "method": {"name": "r²SCAN, with Löwdin's projections of the states", "program": "our DFT code", "known_error": "In our tests on 61 crystals, our DFT code and VASP agreed within 0.05 eV on a centre and 1 point on a share nine times in ten, but another choice of orbitals often changes a share by 10 to 60% of itself, and typically moves a centre by 0.1 eV, or by 0.3 for an early metal's d and 0.7 for a metal's p."}, "notes": ["Our DFT code projects the states on free atoms' orbitals, made orthogonal by Löwdin's method, and our own script averages over energy, so counts and shares are approximate.", "A shell's centre is the mean energy of the middle 80% of its filled states, over all its element's atoms, and its marks are the means around their 10% and 90% points. Its count includes its share of the bonds, so a formally empty shell has one too.", "Energies are from the Fermi level, and states are counted down to −12 eV, or −17 for La 5d, Al 3p, Sn 5s and Sn 5p. A shell may have gaps between its marks, so its centre is a mean and needn't be a level. Weight in a distant band can pull a mark far out, and the centre too.", "Densities of states are of both spins, and are converged to about 5%, except beside narrow peaks and in dips. Those at the Fermi level are averaged over about 0.1 eV, so beside a steep edge they take in its tail.", "The rest of the states lies in shells that aren't named, such as most elements' outer s, or in no orbital, as between the atoms. Most metals' empty p shells aren't projected on, so their neighbours' counts and shares take in part of that weight.", "The d shell of La is wide enough to take in part of the neighbours' states, so its weight in the filled states and at the Fermi level can be too high.", "The f shell of La is empty in the free atom, so its count is mixed in from other states, and its weight in the filled states and at the Fermi level depends much on the projection.", "These states are calculated without spin–orbit coupling, which would split Sn 5p."], "structure": {"cell": {"a": 4.39, "c": 10.694}, "sites": [["La", "2g", 0, 0.5, 0.2582], ["Pd", "1a", 0, 0, 0], ["Pd", "2g", 0, 0.5, 0.621], ["Al", "1c", 0.5, 0.5, 0.5], ["Al", "1d", 0, 0, 0.5], ["Al", "2g", 0, 0.5, 0.8513], ["Sn", "1b", 0.5, 0.5, 0]], "relaxed_in": "r²SCAN", "starting_structure": "a calculated one from the Alexandria database"}, "values": {"filled_shells": {"La 5d": {"electrons_per_atom": 2.1, "centre_eV": -2.14, "lower_mark_eV": -5.9, "upper_mark_eV": -0.2}, "La 4f": {"electrons_per_atom": 0.1, "centre_eV": -1.75, "lower_mark_eV": -4.6, "upper_mark_eV": -0.2}, "Pd 4d": {"electrons_per_atom": 9.3, "centre_eV": -3.48, "lower_mark_eV": -4.7, "upper_mark_eV": -2.2}, "Al 3p": {"electrons_per_atom": 2.1, "centre_eV": -2.65, "lower_mark_eV": -6.4, "upper_mark_eV": -0.3}, "Sn 5s": {"electrons_per_atom": 1.2, "centre_eV": -8.15, "lower_mark_eV": -9.6, "upper_mark_eV": -3.0}, "Sn 5p": {"electrons_per_atom": 2.8, "centre_eV": -3.49, "lower_mark_eV": -6.3, "upper_mark_eV": -1.0}}, "states_at_the_fermi_level_per_eV_per_atom": 0.59, "mean_states_per_eV_per_atom_in_ranges_from_the_fermi_level": {"−1.5 to 0 eV": 0.53, "−0.3 to 0 eV": 0.68, "0 to 0.3 eV": 0.5, "0 to 1.5 eV": 0.37}, "shares_at_the_fermi_level_percent": {"Al 3p": 36, "La 5d": 36, "Pd 4d": 10, "Sn 5p": 4, "La 4f": 3, "Sn 5s": 1, "the rest": 10}, "states_at_the_fermi_level_per_eV_per_atom_of_its_element": {"La 5d": 1.05, "La 4f": 0.079, "Pd 4d": 0.21, "Al 3p": 0.53, "Sn 5s": 0.035, "Sn 5p": 0.21}}, "ground_state": {"method": "r²SCAN", "program": "our DFT code", "energy_above_hull_meV_per_atom": 87, "magnetic_order": "none"}, "notes_on_the_results": {"notes": ["Within 1.5 eV of the Fermi level the density of states, per eV and atom and averaged over about 0.1 eV, is highest (0.70) at −0.20 eV. Within 1.5 eV of the Fermi level it is lowest (0.26) at the upper end of that range."]}, "run_times": {"this_property": ["Our DFT code, r²SCAN single point with density of states (10 atoms, 256 k-points, 1,350-point k-mesh for the density of states): 30 s on 16 vCPUs (AMD EPYC)."]}}